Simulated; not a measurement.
{"formula": "La4PtPS2", "space_group": "P2/m", "property": "Bader charges", "method": {"name": "r²SCAN+rVV10, with Bader's analysis of the density", "program": "our DFT code", "known_error": "In our tests on over 100 crystals, our DFT code's and VASP's mean charges of an element differed by 0.01 e in the median, and by about 0.3 e at most, in perchlorates, where our DFT code's match a calculation with all the electrons."}, "notes": ["A Bader charge is not an oxidation state: in a salt it's usually smaller, and in an alloy it also counts how the atoms share the space.", "Our own script averages the atoms' charges, and gives any maximum of the density on a bond between two like atoms of a non-metal or metalloid to those atoms.", "Electrons between the atoms, as in an electride, count as an atom's unless the density has a maximum there.", "The values leave out spin–orbit coupling."], "structure": {"cell": {"a": 7.322, "b": 4.177, "c": 7.346, "beta": 109.24}, "sites": [["La", "2m", 0.2495, 0, 0.7456], ["La", "2n", 0.2464, 0.5, 0.2493], ["Pt", "1a", 0, 0, 0], ["P", "1f", 0, 0.5, 0.5], ["S", "1e", 0.5, 0.5, 0], ["S", "1g", 0.5, 0, 0.5]], "relaxed_in": "r²SCAN+rVV10", "starting_structure": "a calculated one from the Alexandria database"}, "values": {"mean_charges_e": {"La": 1.63, "Pt": -1.72, "P": -1.83, "S": -1.48}, "mean_basin_volumes_Å3": {"La": 22.3, "Pt": 33.5, "P": 31.5, "S": 28.9}}, "ground_state": {"method": "r²SCAN+rVV10", "program": "our DFT code", "energy_above_hull_meV_per_atom": 86, "magnetic_order": "none"}, "run_times": {"this_property": ["Our DFT code, r²SCAN+rVV10 single point with Bader charges (8 atoms, 420 k-points): 23 s on 16 vCPUs (AMD EPYC)."]}}